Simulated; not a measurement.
{"material": "amorphous Ga₀.₉Lu₀.₁O₁.₀₉N₀.₂₇ on GaN", "family": "amorphous insulators on GaN and silicon carbide", "design": {"channel": "GaN", "host": "Ga", "guest": "Lu", "share": 0.1, "nitrogen": 0.2}, "what": "one periodic stack of amorphous Ga₀.₉Lu₀.₁O₁.₀₉N₀.₂₇ and GaN(0001), with two interfaces", "formula": "Ga171Lu6H18N137O69", "method": "Quenched from the melt with the learned potential PET-MAD, and partly relaxed in r²SCAN with the channel's inner planes held. The barriers use this stack's line-up, HSE06 edges for the channel, and dielectric-dependent PBE0 edges for the vibrating glass. The channel is two mirrored halves, whose backs are capped with hydrogen and face each other across a gap.", "check_against_measurements": {"summary": "Barriers for holes were compared with 18 photoemission values from three groups, mostly of simple oxides on GaN. A change of insulator within one group's values was 0.63 eV off, against 1.03 eV for predicting no change, but among the metal oxides alone it was hardly better than predicting no change. Barriers for electrons failed the same check (1.6 eV off, no better than no change), and oxynitrides, the interface's own dipole and the other properties are unchecked.", "properties": {"barrier for holes": {"bar": "missed, with an error in a change of 0.63 eV, where 0.5 was allowed and predicting no change gives 1.03", "least_change_taken_as_resolved": "0.65 eV"}}, "failed": {"barrier for electrons": "an error in a change of 1.63 eV, against a bar of 0.50 and 1.60 for predicting no change"}}, "known_limit": "Against 12 measured cases on GaN and SiC, ten of this method's conduction edges were within about 0.8 eV, as often high as low. MgO's was about 3 eV too low, and that of an oxide of Al and Ti 1.5 eV too high. So a change in the barrier for electrons between insulators was no better than predicting none.", "caveats": ["By our own rule, a cell is partly crystallised if its cations' strongest Bragg peak is over half a perfect crystal's. Glassy ones have 0.15 to 0.4 of it, and some lie between.", "The hybrid's gaps of these glasses can miss those of real films by about 2 eV either way. Silica's is 9.9 eV against a measured 8.9 (Afanas'ev and Stesmans, 2000), and MgO's barriers on GaN are 2.3 eV for holes and 0.1 for electrons, against a measured 1.2 and 2.8 (Supardan and colleagues, 2019)."], "against_photoemission": "This very pair wasn't compared. In the check's Ga₂O₃ on GaN, the insulator's conduction edge over the channel's valence edge is 0.38 eV below one group's measured value, and the barrier for holes is within 0.1 eV of one group's measured value. Nitrogen moves the valence edge, and this design may miss by another amount.", "quench_ps": 13.8, "partly_crystallised": false, "strongest_bragg_peak_of_the_cations": 0.243, "barriers_ev": {"electrons": 0.132, "holes": 0.715}, "r2scan_gap_at_one_k_point_ev": 2.145, "largest_force_left_ev_angstrom": 0.05, "structure_from_learned_potential": {"lattice_angstrom": [[9.567, 5.524, 0.0], [-9.567, 5.524, 0.0], [0.0, 0.0, 48.015]], "sites_fractional": [["Ga", 0.995, 0.5046, 0.5825], ["Ga", 0.1661, 0.8399, 0.5841], ["Ga", 0.9997, 0.0032, 0.5835], ["Ga", 0.1602, 0.3329, 0.5824], ["Ga", 0.3256, 0.6654, 0.5839], ["Ga", 0.3281, 0.169, 0.5816], ["Ga", 0.4974, 0.5061, 0.5854], ["Ga", 0.6626, 0.8403, 0.5832], ["Ga", 0.4975, 0.0095, 0.5872], ["Ga", 0.6641, 0.339, 0.5832], ["Ga", 0.8296, 0.6753, 0.5852], ["Ga", 0.8293, 0.1681, 0.5841], ["N", 0.1626, 0.6697, 0.5707], ["N", 0.333, 0.0038, 0.5702], ["N", 0.1631, 0.1696, 0.5694], ["N", 0.3298, 0.5008, 0.5711], ["N", 0.4924, 0.8376, 0.5724], ["N", 0.4977, 0.3394, 0.5713], ["N", 0.6631, 0.6723, 0.571], ["N", 0.8321, 0.0047, 0.5704], ["N", 0.6638, 0.1708, 0.5712], ["N", 0.8288, 0.507, 0.5711], ["N", 0.9976, 0.8354, 0.5703], ["N", 0.9936, 0.3366, 0.5703], ["Ga", 0.1664, 0.6674, 0.5301], ["Ga", 0.3338, 0.9998, 0.5301], ["Ga", 0.1658, 0.1665, 0.5294], ["Ga", 0.3335, 0.5002, 0.5303], ["Ga", 0.4989, 0.8345, 0.5309], ["Ga", 0.5, 0.3346, 0.5303], ["Ga", 0.6666, 0.6672, 0.5305], ["Ga", 0.8336, 0.0007, 0.53], ["Ga", 0.6659, 0.1665, 0.5305], ["Ga", 0.8326, 0.5012, 0.5302], ["Ga", 0.9997, 0.8333, 0.5302], ["Ga", 0.9987, 0.3333, 0.5299], ["N", 0.0, 0.5, 0.5169], ["N", 0.1667, 0.8333, 0.5169], ["N", 0.0, 0.0, 0.5169], ["N", 0.1667, 0.3333, 0.5169], ["N", 0.3333, 0.6667, 0.5169], ["N", 0.3333, 0.1667, 0.5169], ["N", 0.5, 0.5, 0.5169], ["N", 0.6667, 0.8333, 0.5169], ["N", 0.5, 0.0, 0.5169], ["N", 0.6667, 0.3333, 0.5169], ["N", 0.8333, 0.6667, 0.5169], ["N", 0.8333, 0.1667, 0.5169], ["Ga", 0.0, 0.5, 0.4762], ["Ga", 0.1667, 0.8333, 0.4762], ["Ga", 0.0, 0.0, 0.4762], ["Ga", 0.1667, 0.3333, 0.4762], ["Ga", 0.3333, 0.6667, 0.4762], ["Ga", 0.3333, 0.1667, 0.4762], ["Ga", 0.5, 0.5, 0.4762], ["Ga", 0.6667, 0.8333, 0.4762], ["Ga", 0.5, 0.0, 0.4762], ["Ga", 0.6667, 0.3333, 0.4762], ["Ga", 0.8333, 0.6667, 0.4762], ["Ga", 0.8333, 0.1667, 0.4762], ["N", 0.1667, 0.6667, 0.4628], ["N", 0.3333, 1.0, 0.4628], ["N", 0.1667, 0.1667, 0.4628], ["N", 0.3333, 0.5, 0.4628], ["N", 0.5, 0.8333, 0.4628], ["N", 0.5, 0.3333, 0.4628], ["N", 0.6667, 0.6667, 0.4628], ["N", 0.8333, 1.0, 0.4628], ["N", 0.6667, 0.1667, 0.4628], ["N", 0.8333, 0.5, 0.4628], ["N", 0.0, 0.8333, 0.4628], ["N", 1.0, 0.3333, 0.4628], ["Ga", 0.1667, 0.6667, 0.4221], ["Ga", 0.3333, 1.0, 0.4221], ["Ga", 0.1667, 0.1667, 0.4221], ["Ga", 0.3333, 0.5, 0.4221], ["Ga", 0.5, 0.8333, 0.4221], ["Ga", 0.5, 0.3333, 0.4221], ["Ga", 0.6667, 0.6667, 0.4221], ["Ga", 0.8333, 1.0, 0.4221], ["Ga", 0.6667, 0.1667, 0.4221], ["Ga", 0.8333, 0.5, 0.4221], ["Ga", 0.0, 0.8333, 0.4221], ["Ga", 1.0, 0.3333, 0.4221], ["N", 0.0, 0.5, 0.4087], ["N", 0.1667, 0.8333, 0.4087], ["N", 0.0, 0.0, 0.4087], ["N", 0.1667, 0.3333, 0.4087], ["N", 0.3333, 0.6667, 0.4087], ["N", 0.3333, 0.1667, 0.4087], ["N", 0.5, 0.5, 0.4087], ["N", 0.6667, 0.8333, 0.4087], ["N", 0.5, 0.0, 0.4087], ["N", 0.6667, 0.3333, 0.4087], ["N", 0.8333, 0.6667, 0.4087], ["N", 0.8333, 0.1667, 0.4087], ["Ga", 0.0, 0.5, 0.368], ["Ga", 0.1667, 0.8333, 0.368], ["Ga", 0.0, 0.0, 0.368], ["Ga", 0.1667, 0.3333, 0.368], ["Ga", 0.3333, 0.6667, 0.368], ["Ga", 0.3333, 0.1667, 0.368], ["Ga", 0.5, 0.5, 0.368], ["Ga", 0.6667, 0.8333, 0.368], ["Ga", 0.5, 0.0, 0.368], ["Ga", 0.6667, 0.3333, 0.368], ["Ga", 0.8333, 0.6667, 0.368], ["Ga", 0.8333, 0.1667, 0.368], ["N", 0.1667, 0.6667, 0.3547], ["N", 0.3333, 1.0, 0.3547], ["N", 0.1667, 0.1667, 0.3547], ["N", 0.3333, 0.5, 0.3547], ["N", 0.5, 0.8333, 0.3547], ["N", 0.5, 0.3333, 0.3547], ["N", 0.6667, 0.6667, 0.3547], ["N", 0.8333, 1.0, 0.3547], ["N", 0.6667, 0.1667, 0.3547], ["N", 0.8333, 0.5, 0.3547], ["N", 0.0, 0.8333, 0.3547], ["N", 1.0, 0.3333, 0.3547], ["H", 0.3333, 1.0, 0.3334], ["H", 0.1667, 0.1667, 0.3334], ["H", 0.3333, 0.5, 0.3334], ["H", 0.5, 0.8333, 0.3334], ["H", 0.6667, 0.6667, 0.3334], ["H", 0.6667, 0.1667, 0.3334], ["H", 0.8333, 0.5, 0.3334], ["H", 0.0, 0.8333, 0.3334], ["H", 1.0, 0.3333, 0.3334], ["Ga", 0.0023, 0.4924, 0.9983], ["Ga", 0.1751, 0.831, 0.0039], ["Ga", 0.0039, 0.9891, 0.9972], ["Ga", 0.1729, 0.3267, 0.9976], ["Ga", 0.3311, 0.6534, 0.9993], ["Ga", 0.3457, 0.1651, 0.9947], ["Ga", 0.511, 0.4993, 0.003], ["Ga", 0.6681, 0.8286, 0.0006], ["Ga", 0.5008, 0.9903, 0.0], ["Ga", 0.674, 0.3255, 0.0032], ["Ga", 0.8439, 0.6663, 0.0015], ["Ga", 0.837, 0.1592, 0.0002], ["N", 0.1671, 0.6572, 0.0138], ["N", 0.3415, 0.0035, 0.0132], ["N", 0.173, 0.1588, 0.0102], ["N", 0.3379, 0.4916, 0.0133], ["N", 0.4985, 0.8218, 0.0134], ["N", 0.5044, 0.3267, 0.0132], ["N", 0.6762, 0.6671, 0.0144], ["N", 0.8404, 0.9941, 0.0127], ["N", 0.6685, 0.156, 0.0142], ["N", 0.8406, 0.4974, 0.014], ["N", 0.0067, 0.8315, 0.0145], ["N", 0.0062, 0.3278, 0.0123], ["Ga", 0.1663, 0.6643, 0.0542], ["Ga", 0.3354, 0.0026, 0.0538], ["Ga", 0.1678, 0.1653, 0.0523], ["Ga", 0.333, 0.4988, 0.0539], ["Ga", 0.4993, 0.8315, 0.0539], ["Ga", 0.4992, 0.331, 0.054], ["Ga", 0.6681, 0.6673, 0.0546], ["Ga", 0.8351, 0.9994, 0.0536], ["Ga", 0.6668, 0.1645, 0.0544], ["Ga", 0.8352, 0.5003, 0.0544], ["Ga", 0.0004, 0.834, 0.0546], ["Ga", 0.0014, 0.333, 0.0533], ["N", 0.0, 0.5, 0.0674], ["N", 0.1667, 0.8333, 0.0674], ["N", 0.0, 0.0, 0.0674], ["N", 0.1667, 0.3333, 0.0674], ["N", 0.3333, 0.6667, 0.0674], ["N", 0.3333, 0.1667, 0.0674], ["N", 0.5, 0.5, 0.0674], ["N", 0.6667, 0.8333, 0.0674], ["N", 0.5, 0.0, 0.0674], ["N", 0.6667, 0.3333, 0.0674], ["N", 0.8333, 0.6667, 0.0674], ["N", 0.8333, 0.1667, 0.0674], ["Ga", 0.0, 0.5, 0.1082], ["Ga", 0.1667, 0.8333, 0.1082], ["Ga", 0.0, 0.0, 0.1082], ["Ga", 0.1667, 0.3333, 0.1082], ["Ga", 0.3333, 0.6667, 0.1082], ["Ga", 0.3333, 0.1667, 0.1082], ["Ga", 0.5, 0.5, 0.1082], ["Ga", 0.6667, 0.8333, 0.1082], ["Ga", 0.5, 0.0, 0.1082], ["Ga", 0.6667, 0.3333, 0.1082], ["Ga", 0.8333, 0.6667, 0.1082], ["Ga", 0.8333, 0.1667, 0.1082], ["N", 0.1667, 0.6667, 0.1215], ["N", 0.3333, 1.0, 0.1215], ["N", 0.1667, 0.1667, 0.1215], ["N", 0.3333, 0.5, 0.1215], ["N", 0.5, 0.8333, 0.1215], ["N", 0.5, 0.3333, 0.1215], ["N", 0.6667, 0.6667, 0.1215], ["N", 0.8333, 1.0, 0.1215], ["N", 0.6667, 0.1667, 0.1215], ["N", 0.8333, 0.5, 0.1215], ["N", 0.0, 0.8333, 0.1215], ["N", 1.0, 0.3333, 0.1215], ["Ga", 0.1667, 0.6667, 0.1623], ["Ga", 0.3333, 1.0, 0.1623], ["Ga", 0.1667, 0.1667, 0.1623], ["Ga", 0.3333, 0.5, 0.1623], ["Ga", 0.5, 0.8333, 0.1623], ["Ga", 0.5, 0.3333, 0.1623], ["Ga", 0.6667, 0.6667, 0.1623], ["Ga", 0.8333, 1.0, 0.1623], ["Ga", 0.6667, 0.1667, 0.1623], ["Ga", 0.8333, 0.5, 0.1623], ["Ga", 0.0, 0.8333, 0.1623], ["Ga", 1.0, 0.3333, 0.1623], ["N", 0.0, 0.5, 0.1756], ["N", 0.1667, 0.8333, 0.1756], ["N", 0.0, 0.0, 0.1756], ["N", 0.1667, 0.3333, 0.1756], ["N", 0.3333, 0.6667, 0.1756], ["N", 0.3333, 0.1667, 0.1756], ["N", 0.5, 0.5, 0.1756], ["N", 0.6667, 0.8333, 0.1756], ["N", 0.5, 0.0, 0.1756], ["N", 0.6667, 0.3333, 0.1756], ["N", 0.8333, 0.6667, 0.1756], ["N", 0.8333, 0.1667, 0.1756], ["Ga", 0.0, 0.5, 0.2164], ["Ga", 0.1667, 0.8333, 0.2164], ["Ga", 0.0, 0.0, 0.2164], ["Ga", 0.1667, 0.3333, 0.2164], ["Ga", 0.3333, 0.6667, 0.2164], ["Ga", 0.3333, 0.1667, 0.2164], ["Ga", 0.5, 0.5, 0.2164], ["Ga", 0.6667, 0.8333, 0.2164], ["Ga", 0.5, 0.0, 0.2164], ["Ga", 0.6667, 0.3333, 0.2164], ["Ga", 0.8333, 0.6667, 0.2164], ["Ga", 0.8333, 0.1667, 0.2164], ["N", 0.1667, 0.6667, 0.2297], ["N", 0.3333, 1.0, 0.2297], ["N", 0.1667, 0.1667, 0.2297], ["N", 0.3333, 0.5, 0.2297], ["N", 0.5, 0.8333, 0.2297], ["N", 0.5, 0.3333, 0.2297], ["N", 0.6667, 0.6667, 0.2297], ["N", 0.8333, 1.0, 0.2297], ["N", 0.6667, 0.1667, 0.2297], ["N", 0.8333, 0.5, 0.2297], ["N", 0.0, 0.8333, 0.2297], ["N", 1.0, 0.3333, 0.2297], ["H", 0.3333, 1.0, 0.2509], ["H", 0.1667, 0.1667, 0.2509], ["H", 0.3333, 0.5, 0.2509], ["H", 0.5, 0.8333, 0.2509], ["H", 0.6667, 0.6667, 0.2509], ["H", 0.6667, 0.1667, 0.2509], ["H", 0.8333, 0.5, 0.2509], ["H", 0.0, 0.8333, 0.2509], ["H", 1.0, 0.3333, 0.2509], ["O", 0.7338, 0.706, 0.9121], ["Ga", 0.0778, 0.9664, 0.7489], ["Ga", 0.1937, 0.9771, 0.7987], ["Ga", 0.5377, 0.5009, 0.7709], ["O", 0.6422, 0.4102, 0.9183], ["O", 0.0971, 0.8596, 0.721], ["Lu", 0.514, 0.8874, 0.8673], ["Ga", 0.3496, 0.8526, 0.7636], ["Ga", 0.6623, 0.5691, 0.6462], ["O", 0.815, 0.8041, 0.7097], ["O", 0.6308, 0.534, 0.7367], ["O", 0.2773, 0.3521, 0.8572], ["O", 0.3222, 0.1662, 0.6201], ["O", 0.1501, 0.1625, 0.6662], ["Ga", 0.9909, 0.5253, 0.8253], ["Ga", 0.8264, 0.3338, 0.638], ["Ga", 0.4467, 0.6504, 0.6487], ["N", 0.3576, 0.1959, 0.9508], ["O", 0.8144, 0.1458, 0.9625], ["Ga", 0.6052, 0.5247, 0.8961], ["Ga", 0.1514, 0.1346, 0.943], ["O", 0.8806, 0.8236, 0.8589], ["Ga", 0.8291, 0.8624, 0.6376], ["O", 0.9153, 0.192, 0.7105], ["O", 0.988, 0.5937, 0.8618], ["O", 0.471, 0.8748, 0.909], ["O", 0.1243, 0.7714, 0.9141], ["O", 0.9863, 0.459, 0.9588], ["Ga", 0.8891, 0.3208, 0.6942], ["Ga", 0.9621, 0.1567, 0.8954], ["O", 0.6127, 0.3922, 0.7825], ["Ga", 0.1901, 0.4331, 0.7908], ["Ga", 0.9995, 0.6877, 0.638], ["Ga", 0.8529, 0.1742, 0.8336], ["O", 0.2503, 0.0594, 0.7643], ["Ga", 0.8233, 0.2936, 0.9423], ["Ga", 0.2879, 0.3246, 0.6822], ["O", 0.2838, 0.9855, 0.6693], ["N", 0.1898, 0.3221, 0.957], ["O", 0.449, 0.2812, 0.6691], ["O", 0.2896, 0.6135, 0.9617], ["O", 0.9642, 0.3006, 0.9158], ["O", 0.5673, 0.2725, 0.725], ["O", 0.6555, 0.1767, 0.9207], ["Ga", 0.1562, 0.472, 0.6414], ["N", 0.2511, 0.3617, 0.719], ["O", 0.226, 0.8187, 0.7938], ["Ga", 0.5108, 0.2146, 0.9235], ["O", 0.9791, 0.507, 0.6225], ["N", 0.4977, 0.0339, 0.6274], ["O", 0.0378, 0.6813, 0.6738], ["Ga", 0.704, 0.3857, 0.8165], ["Ga", 0.0366, 0.7967, 0.9454], ["Ga", 0.6376, 0.6466, 0.7034], ["Ga", 0.3828, 0.3907, 0.9455], ["O", 0.5084, 0.5314, 0.6238], ["O", 0.6671, 0.9664, 0.7012], ["Ga", 0.2972, 0.7617, 0.8237], ["O", 0.4045, 0.9584, 0.839], ["Lu", 0.9136, 0.6683, 0.7062], ["Ga", 0.7038, 0.4974, 0.9517], ["O", 0.5607, 0.7214, 0.8718], ["Ga", 0.5117, 0.8452, 0.7196], ["O", 0.4854, 0.0361, 0.781], ["Ga", 0.8647, 0.2564, 0.7808], ["O", 0.6731, 0.8649, 0.6215], ["O", 0.7634, 0.0839, 0.7985], ["O", 0.9912, 0.3497, 0.6613], ["N", 0.0033, 0.0077, 0.6227], ["O", 0.6232, 0.7087, 0.6647], ["O", 0.6721, 0.8343, 0.9617], ["Ga", 0.5458, 0.1232, 0.747], ["O", 0.9989, 0.8695, 0.7824], ["O", 0.5449, 0.5076, 0.9646], ["N", 0.4129, 0.4474, 0.9075], ["O", 0.2975, 0.6353, 0.6227], ["O", 0.228, 0.6474, 0.7431], ["O", 0.0979, 0.2601, 0.806], ["Ga", 0.3273, 0.5393, 0.7357], ["N", 0.8543, 0.5839, 0.816], ["N", 0.2218, 0.0769, 0.8317], ["N", 0.7042, 0.5335, 0.6825], ["O", 0.6714, 0.6797, 0.7868], ["Ga", 0.3923, 0.1194, 0.8476], ["O", 0.5078, 0.824, 0.7592], ["O", 0.2041, 0.5646, 0.9081], ["Ga", 0.3081, 0.2722, 0.8887], ["O", 0.1247, 0.3195, 0.6201], ["Ga", 0.4836, 0.1951, 0.6379], ["O", 0.723, 0.2639, 0.673], ["Ga", 0.8049, 0.8082, 0.9456], ["O", 0.6813, 0.0614, 0.8493], ["Ga", 0.8452, 0.6491, 0.8524], ["Ga", 0.0724, 0.2524, 0.7335], ["Ga", 0.5804, 0.0553, 0.8147], ["Ga", 0.1287, 0.6576, 0.887], ["O", 0.9923, 0.0561, 0.735], ["Ga", 0.8485, 0.9899, 0.7057], ["Ga", 0.2667, 0.932, 0.7051], ["O", 0.4808, 0.7981, 0.8172], ["Lu", 0.312, 0.787, 0.9392], ["Ga", 0.1705, 0.0267, 0.6412], ["N", 0.8318, 0.6906, 0.6261], ["N", 0.3817, 0.5297, 0.7752], ["Lu", 0.3485, 0.5547, 0.8769], ["O", 0.1306, 0.1571, 0.9044], ["N", 0.4111, 0.9467, 0.7271], ["O", 0.8, 0.985, 0.9025], ["N", 0.0034, 0.9565, 0.9548], ["Ga", 0.7128, 0.4168, 0.7486], ["O", 0.5642, 0.2182, 0.8289], ["O", 0.1855, 0.8312, 0.9662], ["Ga", 0.0047, 0.1626, 0.6434], ["O", 0.4329, 0.8103, 0.6631], ["Lu", 0.6461, 0.9881, 0.6546], ["O", 0.6692, 0.5135, 0.8622], ["O", 0.4799, 0.9525, 0.9628], ["N", 0.8522, 0.6726, 0.9609], ["O", 0.9831, 0.1677, 0.8567], ["O", 0.8206, 0.1718, 0.6236], ["O", 0.1695, 0.5653, 0.814], ["Ga", 0.8534, 0.692, 0.7862], ["Ga", 0.3307, 0.8767, 0.6433], ["N", 0.8611, 0.3393, 0.8172], ["O", 0.3019, 0.4856, 0.6645], ["Ga", 0.5275, 0.7251, 0.7879], ["Lu", 0.6482, 0.9872, 0.9358], ["O", 0.283, 0.7088, 0.8621], ["O", 0.4801, 0.6645, 0.7139], ["O", 0.7371, 0.2577, 0.7556], ["O", 0.9195, 0.47, 0.7148], ["Ga", 0.7529, 0.8227, 0.8819], ["Ga", 0.6101, 0.3432, 0.6897], ["Ga", 0.1496, 0.1967, 0.8356], ["N", 0.1651, 0.8445, 0.6237], ["Ga", 0.0362, 0.5264, 0.7464], ["O", 0.6993, 0.3385, 0.9651], ["O", 0.8943, 0.5867, 0.756], ["N", 0.0411, 0.3678, 0.7617], ["Ga", 0.1291, 0.4428, 0.9399], ["O", 0.8568, 0.0072, 0.6652], ["O", 0.409, 0.1785, 0.8862], ["O", 0.6651, 0.343, 0.6233]]}, "structure_after_r2scan": {"lattice_angstrom": [[9.567, 5.524, 0.0], [-9.567, 5.524, 0.0], [0.0, 0.0, 48.015]], "sites_fractional": [["Ga", 0.9971, 0.5057, 0.5827], ["Ga", 0.167, 0.8399, 0.5841], ["Ga", 0.0031, 0.0058, 0.5841], ["Ga", 0.1619, 0.3342, 0.5827], ["Ga", 0.3277, 0.6664, 0.5836], ["Ga", 0.33, 0.1695, 0.5818], ["Ga", 0.4976, 0.5064, 0.5865], ["Ga", 0.6644, 0.8401, 0.5836], ["Ga", 0.4986, 0.0083, 0.5871], ["Ga", 0.6669, 0.3393, 0.5828], ["Ga", 0.8292, 0.6759, 0.5859], ["Ga", 0.8302, 0.1682, 0.5843], ["N", 0.1641, 0.6699, 0.5705], ["N", 0.3341, 0.0041, 0.5701], ["N", 0.1653, 0.1712, 0.5696], ["N", 0.3314, 0.5012, 0.5711], ["N", 0.4951, 0.8378, 0.5723], ["N", 0.4997, 0.3406, 0.5715], ["N", 0.6632, 0.6715, 0.5713], ["N", 0.8344, 0.0053, 0.5707], ["N", 0.6653, 0.1701, 0.571], ["N", 0.8318, 0.5092, 0.5713], ["N", 0.9975, 0.8364, 0.5708], ["N", 0.9944, 0.3372, 0.5705], ["Ga", 0.1665, 0.6674, 0.5301], ["Ga", 0.334, 0.9999, 0.5302], ["Ga", 0.1661, 0.1668, 0.5296], ["Ga", 0.3338, 0.5001, 0.5304], ["Ga", 0.4993, 0.8346, 0.5309], ["Ga", 0.5, 0.335, 0.5305], ["Ga", 0.6664, 0.667, 0.5307], ["Ga", 0.834, 0.0009, 0.5303], ["Ga", 0.6661, 0.1661, 0.5305], ["Ga", 0.8333, 0.502, 0.5303], ["Ga", 0.9995, 0.8334, 0.5305], ["Ga", 0.9988, 0.3334, 0.53], ["N", 0.0, 0.5, 0.5169], ["N", 0.1667, 0.8333, 0.5169], ["N", 0.0, 0.0, 0.5169], ["N", 0.1667, 0.3333, 0.5169], ["N", 0.3333, 0.6667, 0.5169], ["N", 0.3333, 0.1667, 0.5169], ["N", 0.5, 0.5, 0.5169], ["N", 0.6667, 0.8333, 0.5169], ["N", 0.5, 0.0, 0.5169], ["N", 0.6667, 0.3333, 0.5169], ["N", 0.8333, 0.6667, 0.5169], ["N", 0.8333, 0.1667, 0.5169], ["Ga", 0.0, 0.5, 0.4762], ["Ga", 0.1667, 0.8333, 0.4762], ["Ga", 0.0, 0.0, 0.4762], ["Ga", 0.1667, 0.3333, 0.4762], ["Ga", 0.3333, 0.6667, 0.4762], ["Ga", 0.3333, 0.1667, 0.4762], ["Ga", 0.5, 0.5, 0.4762], ["Ga", 0.6667, 0.8333, 0.4762], ["Ga", 0.5, 0.0, 0.4762], ["Ga", 0.6667, 0.3333, 0.4762], ["Ga", 0.8333, 0.6667, 0.4762], ["Ga", 0.8333, 0.1667, 0.4762], ["N", 0.1667, 0.6667, 0.4628], ["N", 0.3333, 1.0, 0.4628], ["N", 0.1667, 0.1667, 0.4628], ["N", 0.3333, 0.5, 0.4628], ["N", 0.5, 0.8333, 0.4628], ["N", 0.5, 0.3333, 0.4628], ["N", 0.6667, 0.6667, 0.4628], ["N", 0.8333, 1.0, 0.4628], ["N", 0.6667, 0.1667, 0.4628], ["N", 0.8333, 0.5, 0.4628], ["N", 0.0, 0.8333, 0.4628], ["N", 1.0, 0.3333, 0.4628], ["Ga", 0.1667, 0.6667, 0.4221], ["Ga", 0.3333, 1.0, 0.4221], ["Ga", 0.1667, 0.1667, 0.4221], ["Ga", 0.3333, 0.5, 0.4221], ["Ga", 0.5, 0.8333, 0.4221], ["Ga", 0.5, 0.3333, 0.4221], ["Ga", 0.6667, 0.6667, 0.4221], ["Ga", 0.8333, 1.0, 0.4221], ["Ga", 0.6667, 0.1667, 0.4221], ["Ga", 0.8333, 0.5, 0.4221], ["Ga", 0.0, 0.8333, 0.4221], ["Ga", 1.0, 0.3333, 0.4221], ["N", 0.0, 0.5, 0.4087], ["N", 0.1667, 0.8333, 0.4087], ["N", 0.0, 0.0, 0.4087], ["N", 0.1667, 0.3333, 0.4087], ["N", 0.3333, 0.6667, 0.4087], ["N", 0.3333, 0.1667, 0.4087], ["N", 0.5, 0.5, 0.4087], ["N", 0.6667, 0.8333, 0.4087], ["N", 0.5, 0.0, 0.4087], ["N", 0.6667, 0.3333, 0.4087], ["N", 0.8333, 0.6667, 0.4087], ["N", 0.8333, 0.1667, 0.4087], ["Ga", 0.0, 0.5, 0.368], ["Ga", 0.1667, 0.8333, 0.368], ["Ga", 0.0, 0.0, 0.368], ["Ga", 0.1667, 0.3333, 0.368], ["Ga", 0.3333, 0.6667, 0.368], ["Ga", 0.3333, 0.1667, 0.368], ["Ga", 0.5, 0.5, 0.368], ["Ga", 0.6667, 0.8333, 0.368], ["Ga", 0.5, 0.0, 0.368], ["Ga", 0.6667, 0.3333, 0.368], ["Ga", 0.8333, 0.6667, 0.368], ["Ga", 0.8333, 0.1667, 0.368], ["N", 0.1667, 0.6667, 0.3547], ["N", 0.3333, 1.0, 0.3547], ["N", 0.1667, 0.1667, 0.3547], ["N", 0.3333, 0.5, 0.3547], ["N", 0.5, 0.8333, 0.3547], ["N", 0.5, 0.3333, 0.3547], ["N", 0.6667, 0.6667, 0.3547], ["N", 0.8333, 1.0, 0.3547], ["N", 0.6667, 0.1667, 0.3547], ["N", 0.8333, 0.5, 0.3547], ["N", 0.0, 0.8333, 0.3547], ["N", 1.0, 0.3333, 0.3547], ["H", 0.3333, 1.0, 0.3334], ["H", 0.1667, 0.1667, 0.3334], ["H", 0.3333, 0.5, 0.3334], ["H", 0.5, 0.8333, 0.3334], ["H", 0.6667, 0.6667, 0.3334], ["H", 0.6667, 0.1667, 0.3334], ["H", 0.8333, 0.5, 0.3334], ["H", 0.0, 0.8333, 0.3334], ["H", 1.0, 0.3333, 0.3334], ["Ga", 0.9996, 0.494, 0.9988], ["Ga", 0.1717, 0.8317, 0.0042], ["Ga", 0.9999, 0.9895, 0.9975], ["Ga", 0.1691, 0.3281, 0.9979], ["Ga", 0.3285, 0.6546, 0.9996], ["Ga", 0.3418, 0.1665, 0.9947], ["Ga", 0.5074, 0.5002, 0.0031], ["Ga", 0.6651, 0.8295, 0.0008], ["Ga", 0.4969, 0.9906, 0.0004], ["Ga", 0.6706, 0.3271, 0.0031], ["Ga", 0.84, 0.6664, 0.0013], ["Ga", 0.8333, 0.1603, 0.0004], ["N", 0.1649, 0.6585, 0.0141], ["N", 0.3381, 0.0046, 0.0134], ["N", 0.1695, 0.1595, 0.0104], ["N", 0.3349, 0.4923, 0.0135], ["N", 0.4961, 0.8225, 0.0137], ["N", 0.5014, 0.3278, 0.0133], ["N", 0.673, 0.6675, 0.0144], ["N", 0.8372, 0.9952, 0.0128], ["N", 0.6654, 0.1577, 0.0142], ["N", 0.8378, 0.4983, 0.0141], ["N", 0.0029, 0.8317, 0.0146], ["N", 0.0029, 0.3287, 0.0126], ["Ga", 0.1661, 0.6645, 0.0543], ["Ga", 0.3351, 0.0029, 0.0539], ["Ga", 0.1675, 0.1654, 0.0523], ["Ga", 0.3327, 0.499, 0.054], ["Ga", 0.4991, 0.8316, 0.054], ["Ga", 0.4988, 0.3311, 0.054], ["Ga", 0.6679, 0.6675, 0.0546], ["Ga", 0.8346, 0.9996, 0.0536], ["Ga", 0.6663, 0.1648, 0.0544], ["Ga", 0.835, 0.5006, 0.0544], ["Ga", 0.9998, 0.8339, 0.0546], ["Ga", 0.0009, 0.3331, 0.0534], ["N", 0.0, 0.5, 0.0674], ["N", 0.1667, 0.8333, 0.0674], ["N", 0.0, 0.0, 0.0674], ["N", 0.1667, 0.3333, 0.0674], ["N", 0.3333, 0.6667, 0.0674], ["N", 0.3333, 0.1667, 0.0674], ["N", 0.5, 0.5, 0.0674], ["N", 0.6667, 0.8333, 0.0674], ["N", 0.5, 0.0, 0.0674], ["N", 0.6667, 0.3333, 0.0674], ["N", 0.8333, 0.6667, 0.0674], ["N", 0.8333, 0.1667, 0.0674], ["Ga", 0.0, 0.5, 0.1082], ["Ga", 0.1667, 0.8333, 0.1082], ["Ga", 0.0, 0.0, 0.1082], ["Ga", 0.1667, 0.3333, 0.1082], ["Ga", 0.3333, 0.6667, 0.1082], ["Ga", 0.3333, 0.1667, 0.1082], ["Ga", 0.5, 0.5, 0.1082], ["Ga", 0.6667, 0.8333, 0.1082], ["Ga", 0.5, 0.0, 0.1082], ["Ga", 0.6667, 0.3333, 0.1082], ["Ga", 0.8333, 0.6667, 0.1082], ["Ga", 0.8333, 0.1667, 0.1082], ["N", 0.1667, 0.6667, 0.1215], ["N", 0.3333, 1.0, 0.1215], ["N", 0.1667, 0.1667, 0.1215], ["N", 0.3333, 0.5, 0.1215], ["N", 0.5, 0.8333, 0.1215], ["N", 0.5, 0.3333, 0.1215], ["N", 0.6667, 0.6667, 0.1215], ["N", 0.8333, 1.0, 0.1215], ["N", 0.6667, 0.1667, 0.1215], ["N", 0.8333, 0.5, 0.1215], ["N", 0.0, 0.8333, 0.1215], ["N", 1.0, 0.3333, 0.1215], ["Ga", 0.1667, 0.6667, 0.1623], ["Ga", 0.3333, 1.0, 0.1623], ["Ga", 0.1667, 0.1667, 0.1623], ["Ga", 0.3333, 0.5, 0.1623], ["Ga", 0.5, 0.8333, 0.1623], ["Ga", 0.5, 0.3333, 0.1623], ["Ga", 0.6667, 0.6667, 0.1623], ["Ga", 0.8333, 1.0, 0.1623], ["Ga", 0.6667, 0.1667, 0.1623], ["Ga", 0.8333, 0.5, 0.1623], ["Ga", 0.0, 0.8333, 0.1623], ["Ga", 1.0, 0.3333, 0.1623], ["N", 0.0, 0.5, 0.1756], ["N", 0.1667, 0.8333, 0.1756], ["N", 0.0, 0.0, 0.1756], ["N", 0.1667, 0.3333, 0.1756], ["N", 0.3333, 0.6667, 0.1756], ["N", 0.3333, 0.1667, 0.1756], ["N", 0.5, 0.5, 0.1756], ["N", 0.6667, 0.8333, 0.1756], ["N", 0.5, 0.0, 0.1756], ["N", 0.6667, 0.3333, 0.1756], ["N", 0.8333, 0.6667, 0.1756], ["N", 0.8333, 0.1667, 0.1756], ["Ga", 0.0, 0.5, 0.2164], ["Ga", 0.1667, 0.8333, 0.2164], ["Ga", 0.0, 0.0, 0.2164], ["Ga", 0.1667, 0.3333, 0.2164], ["Ga", 0.3333, 0.6667, 0.2164], ["Ga", 0.3333, 0.1667, 0.2164], ["Ga", 0.5, 0.5, 0.2164], ["Ga", 0.6667, 0.8333, 0.2164], ["Ga", 0.5, 0.0, 0.2164], ["Ga", 0.6667, 0.3333, 0.2164], ["Ga", 0.8333, 0.6667, 0.2164], ["Ga", 0.8333, 0.1667, 0.2164], ["N", 0.1667, 0.6667, 0.2297], ["N", 0.3333, 1.0, 0.2297], ["N", 0.1667, 0.1667, 0.2297], ["N", 0.3333, 0.5, 0.2297], ["N", 0.5, 0.8333, 0.2297], ["N", 0.5, 0.3333, 0.2297], ["N", 0.6667, 0.6667, 0.2297], ["N", 0.8333, 1.0, 0.2297], ["N", 0.6667, 0.1667, 0.2297], ["N", 0.8333, 0.5, 0.2297], ["N", 0.0, 0.8333, 0.2297], ["N", 1.0, 0.3333, 0.2297], ["H", 0.3333, 1.0, 0.2509], ["H", 0.1667, 0.1667, 0.2509], ["H", 0.3333, 0.5, 0.2509], ["H", 0.5, 0.8333, 0.2509], ["H", 0.6667, 0.6667, 0.2509], ["H", 0.6667, 0.1667, 0.2509], ["H", 0.8333, 0.5, 0.2509], ["H", 0.0, 0.8333, 0.2509], ["H", 1.0, 0.3333, 0.2509], ["O", 0.7238, 0.7052, 0.9119], ["Ga", 0.0672, 0.9755, 0.7495], ["Ga", 0.1778, 0.9852, 0.7996], ["Ga", 0.5179, 0.5107, 0.7741], ["O", 0.6317, 0.4119, 0.9177], ["O", 0.0877, 0.874, 0.7208], ["Lu", 0.4999, 0.8904, 0.8675], ["Ga", 0.3351, 0.8628, 0.7649], ["Ga", 0.6573, 0.5825, 0.6487], ["O", 0.8, 0.8081, 0.7126], ["O", 0.6047, 0.5387, 0.7395], ["O", 0.2612, 0.3558, 0.8581], ["O", 0.329, 0.1682, 0.62], ["O", 0.1485, 0.1792, 0.6677], ["Ga", 0.9748, 0.5346, 0.8266], ["Ga", 0.8274, 0.3329, 0.6385], ["Ga", 0.4345, 0.6511, 0.6498], ["N", 0.3505, 0.1989, 0.9512], ["O", 0.8059, 0.1482, 0.9629], ["Ga", 0.5945, 0.5247, 0.8952], ["Ga", 0.1444, 0.1365, 0.9435], ["O", 0.8711, 0.8359, 0.8599], ["Ga", 0.8401, 0.873, 0.6375], ["O", 0.896, 0.1969, 0.713], ["O", 0.9753, 0.605, 0.8632], ["O", 0.4625, 0.8718, 0.9097], ["O", 0.1177, 0.7769, 0.9148], ["O", 0.9799, 0.4603, 0.9597], ["Ga", 0.8937, 0.3357, 0.695], ["Ga", 0.9497, 0.1585, 0.8965], ["O", 0.5952, 0.4059, 0.7862], ["Ga", 0.173, 0.442, 0.793], ["Ga", 0.9997, 0.6961, 0.6385], ["Ga", 0.833, 0.1842, 0.8365], ["O", 0.2383, 0.07, 0.7654], ["Ga", 0.8141, 0.2962, 0.9428], ["Ga", 0.2357, 0.3409, 0.6871], ["O", 0.271, 0.984, 0.6692], ["N", 0.1826, 0.3235, 0.9574], ["O", 0.4615, 0.2648, 0.6677], ["O", 0.2836, 0.6129, 0.9623], ["O", 0.9537, 0.3033, 0.9166], ["O", 0.5562, 0.2831, 0.7258], ["O", 0.6435, 0.1772, 0.9218], ["Ga", 0.1459, 0.4791, 0.6396], ["N", 0.2178, 0.3775, 0.7233], ["O", 0.2123, 0.8294, 0.7952], ["Ga", 0.4997, 0.2161, 0.9235], ["O", 0.9864, 0.5081, 0.6234], ["N", 0.4994, 0.03, 0.627], ["O", 0.0281, 0.6901, 0.6744], ["Ga", 0.6843, 0.4038, 0.8215], ["Ga", 0.0306, 0.8006, 0.9459], ["Ga", 0.6218, 0.6504, 0.7062], ["Ga", 0.3753, 0.3942, 0.9456], ["O", 0.5054, 0.5369, 0.6248], ["O", 0.6566, 0.9682, 0.7017], ["Ga", 0.281, 0.7691, 0.8248], ["O", 0.3876, 0.9646, 0.8403], ["Lu", 0.9046, 0.6757, 0.7073], ["Ga", 0.6959, 0.5009, 0.951], ["O", 0.5508, 0.7253, 0.8721], ["Ga", 0.5028, 0.8559, 0.7215], ["O", 0.4698, 0.0466, 0.7823], ["Ga", 0.8422, 0.2715, 0.7844], ["O", 0.6812, 0.8672, 0.6217], ["O", 0.7434, 0.096, 0.8012], ["O", 0.9929, 0.3457, 0.6623], ["N", 0.012, 0.0195, 0.6236], ["O", 0.6074, 0.7122, 0.6668], ["O", 0.6674, 0.8366, 0.9621], ["Ga", 0.5313, 0.1341, 0.7482], ["O", 0.9853, 0.8787, 0.7827], ["O", 0.5379, 0.5089, 0.9647], ["N", 0.4037, 0.4513, 0.9077], ["O", 0.2984, 0.6385, 0.622], ["O", 0.2125, 0.6619, 0.7469], ["O", 0.0834, 0.2675, 0.8073], ["Ga", 0.3114, 0.5569, 0.7392], ["N", 0.8458, 0.5992, 0.8166], ["N", 0.2023, 0.0811, 0.833], ["N", 0.6923, 0.5412, 0.6851], ["O", 0.657, 0.6916, 0.7888], ["Ga", 0.3723, 0.1223, 0.849], ["O", 0.4949, 0.8352, 0.7611], ["O", 0.1914, 0.5665, 0.909], ["Ga", 0.2936, 0.2761, 0.8893], ["O", 0.1274, 0.326, 0.6202], ["Ga", 0.4952, 0.1955, 0.6368], ["O", 0.7329, 0.2828, 0.6737], ["Ga", 0.7984, 0.8103, 0.9453], ["O", 0.6624, 0.0737, 0.8521], ["Ga", 0.8399, 0.6645, 0.8528], ["Ga", 0.0423, 0.2581, 0.7386], ["Ga", 0.564, 0.0725, 0.8164], ["Ga", 0.1167, 0.6612, 0.8878], ["O", 0.9789, 0.0648, 0.7369], ["Ga", 0.8381, 0.9948, 0.7073], ["Ga", 0.2586, 0.942, 0.7055], ["O", 0.4626, 0.8002, 0.8199], ["Lu", 0.3022, 0.7842, 0.9395], ["Ga", 0.1793, 0.0447, 0.6426], ["N", 0.829, 0.6942, 0.6272], ["N", 0.3645, 0.5417, 0.7781], ["Lu", 0.3373, 0.5601, 0.8775], ["O", 0.1182, 0.1599, 0.9053], ["N", 0.4007, 0.9563, 0.7283], ["O", 0.7907, 0.9863, 0.9043], ["N", 0.9971, 0.9585, 0.9555], ["Ga", 0.6874, 0.4251, 0.7513], ["O", 0.5435, 0.228, 0.8309], ["O", 0.1778, 0.8311, 0.9668], ["Ga", 0.0012, 0.1704, 0.6438], ["O", 0.4228, 0.8118, 0.6638], ["Lu", 0.64, 0.976, 0.6554], ["O", 0.6614, 0.5165, 0.8607], ["O", 0.4703, 0.9494, 0.9636], ["N", 0.8451, 0.6747, 0.9607], ["O", 0.9653, 0.1717, 0.8579], ["O", 0.8259, 0.173, 0.624], ["O", 0.1522, 0.574, 0.8156], ["Ga", 0.8377, 0.7025, 0.7868], ["Ga", 0.3272, 0.8815, 0.6432], ["N", 0.8392, 0.3491, 0.8211], ["O", 0.2826, 0.4982, 0.6662], ["Ga", 0.5146, 0.7379, 0.7899], ["Lu", 0.6384, 0.9882, 0.9364], ["O", 0.269, 0.7134, 0.8633], ["O", 0.4638, 0.6719, 0.7164], ["O", 0.7193, 0.2718, 0.7585], ["O", 0.93, 0.4881, 0.7148], ["Ga", 0.7395, 0.8264, 0.8828], ["Ga", 0.6096, 0.3483, 0.6898], ["Ga", 0.1304, 0.2008, 0.8367], ["N", 0.1641, 0.8448, 0.6232], ["Ga", 0.0197, 0.5366, 0.7489], ["O", 0.6943, 0.3446, 0.9651], ["O", 0.874, 0.5929, 0.7562], ["N", 0.0184, 0.3788, 0.7656], ["Ga", 0.1196, 0.4424, 0.9404], ["O", 0.8559, 0.0076, 0.6665], ["O", 0.3928, 0.1805, 0.8874], ["O", 0.6739, 0.3411, 0.6219]]}, "definitions": "The barrier for holes is the channel's valence edge less the insulator's, and that for electrons is the insulator's conduction edge less the channel's. By our own rule, the glass's valence edge passes over one filled level for every 20 anions, which in oxides usually puts it 0.2 to 0.7 eV under the highest, and with nitrogen can put it further. Its conduction edge passes over up to as many empty levels that are spread over fewer than ten atoms.", "run_times": ["r²SCAN and HSE06 on the channel's crystal (4 atoms): 11 s on 16 vCPUs (Intel Xeon).", "melt, quench and vibrations of the glass with PET-MAD, 6 runs (123 atoms): 1,770 to 2,508 s each on 4 vCPUs (AMD EPYC).", "r²SCAN relaxation of the glass in the DFT code, 6 runs (123 atoms): 334 to 1,331 s each on 16 vCPUs (Intel Xeon).", "levels of the glass in the DFT code, once with HSE06 and twice with dielectric-dependent PBE0, 6 runs (123 atoms): 601 to 1,377 s each on 16 vCPUs (Intel Xeon).", "melt and quench of the insulator on the channel with PET-MAD, 10 runs (311 atoms): 1,170 to 2,218 s each on 16 vCPUs (AMD EPYC).", "r²SCAN relaxation of the stack in the DFT code, 10 runs (401 atoms): 516 to 1,323 s each on 16 vCPUs (Intel Xeon)."]}